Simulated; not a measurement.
{"formula": "V4O7F5", "space_group": "P1", "property": "relaxed structure and formation energy", "method": {"name": "r²SCAN+U (U = 1 eV on V)", "program": "dft", "known_error": "On oxides and halides with a U in our tests, it missed measured formation enthalpies by 0.03 eV per atom and volumes by 1% on average. Its competing phases and elements may have used one too. Put on one zero, their energies agreed within 0.13 meV per atom in nine of ten, but about one magnetic run in fifty ended in another state."}, "notes": ["DFT took every step of the relaxation. No distortion of lower symmetry was looked for, except any that an order of spins or orbitals brings, so the crystal may be unstable against one.", "The hull is built from a list of measured and predicted phases of these elements, in the same method. Most of those were relaxed by a learned potential and then loosely by DFT, which in a few left the potential's cell as it was.", "The energies of the metals with a U, and of O₂, F₂ and Cl₂, each have a shift that is fitted to measured formation enthalpies.", "In our tests on fluorides of Cr and Co, the method favoured the metal's higher valence by about 0.2 eV per metal atom, which bears on the energy above the hull.", "A label such as V1 counts that element's sites, in the structure's order.", "The formation energy is relative to V's fitted energy, O₂'s fitted energy and F₂'s fitted energy.", "Its gap is called direct or indirect in the zone of the magnetic cell, which is twice as large as the crystal's primitive cell and folds its bands.", "In our tests on six oxides and oxyhalides of Ti or V with one d electron, the gap in r²SCAN with a U was 0.1 to 0.7 eV too narrow in three, but about 0.8 too wide in the three whose measured gaps are only 0.1 to 0.2 eV.", "r²SCAN+U can choose the wrong magnetic order, or give one to a crystal that really has none.", "A U can give moments to a compound with one d electron that really has none, as it does the metal SrVO₃, and VO₂, whose ions really pair."], "caution": "Some of these results are doubtful; see the notes after them.", "structure": {"cell": {"a": 5.186, "b": 5.2, "c": 8.892, "alpha": 105.43, "beta": 90.92, "gamma": 119.62}, "sites": [["V", "1a", 0, 0, 0], ["V", "1a", 0.1694, 0.4792, 0.7597], ["V", "1a", 0.4871, 0.9895, 0.4956], ["V", "1a", 0.7583, 0.4908, 0.2599], ["O", "1a", 0.1111, 0.7479, 0.9415], ["O", "1a", 0.1046, 0.7447, 0.3668], ["O", "1a", 0.1527, 0.232, 0.8924], ["O", "1a", 0.6039, 0.7534, 0.4329], ["O", "1a", 0.6355, 0.2365, 0.3873], ["O", "1a", 0.8116, 0.2662, 0.6783], ["O", "1a", 0.8042, 0.2651, 0.1125], ["F", "1a", 0.2792, 0.7938, 0.6567], ["F", "1a", 0.2887, 0.2522, 0.1841], ["F", "1a", 0.3189, 0.2859, 0.609], ["F", "1a", 0.6209, 0.7589, 0.8707], ["F", "1a", 0.7494, 0.7547, 0.1523]], "relaxed_in": "r²SCAN+U (U = 1 eV on V)", "before_relaxation": {"source": "a calculated one from the Materials Project", "space_group": "P1", "cell": {"a": 5.137, "b": 5.185, "c": 8.794, "alpha": 105.62, "beta": 90.11, "gamma": 119.37}, "sites": [["V", "1a", 0, 0, 0], ["V", "1a", 0.1709, 0.4704, 0.7621], ["V", "1a", 0.4874, 0.9765, 0.4901], ["V", "1a", 0.7682, 0.4842, 0.2596], ["O", "1a", 0.1232, 0.7464, 0.9289], ["O", "1a", 0.1311, 0.7613, 0.3562], ["O", "1a", 0.1704, 0.2418, 0.887], ["O", "1a", 0.6179, 0.7451, 0.4243], ["O", "1a", 0.6728, 0.2515, 0.387], ["O", "1a", 0.8133, 0.2525, 0.6778], ["O", "1a", 0.8207, 0.2615, 0.1025], ["F", "1a", 0.2692, 0.7748, 0.6475], ["F", "1a", 0.3014, 0.2446, 0.1793], ["F", "1a", 0.3272, 0.2896, 0.6051], ["F", "1a", 0.6356, 0.7637, 0.8578], ["F", "1a", 0.7579, 0.7522, 0.1411]]}}, "values": {"formation_energy_eV_per_atom": -2.564, "energy_above_hull_meV_per_atom": 11, "band_gap_eV": 0.8, "gap_is_direct": true, "least_direct_gap_eV": 0.8, "density_g_per_cm3": 3.45, "volume_Å3_per_atom": 12.36, "magnetic_order": "antiferromagnetic", "kind_of_order_is_decided_in_this_method": true, "net_moment_μB_per_formula_unit": 0.0, "dimensions_of_bonding": 3, "is_polar": true, "nearest_neighbours_Å": {"V–O": 1.6, "V–F": 1.86}, "neighbours": {"V1": "3 O (1 at 1.64, 1 at 1.65 and 1 at 2.15 Å, the nearest two 103° apart) and 3 F (1 at 1.86, 1 at 1.87 and 1 at 2.12 Å) [VO₃F₃ octahedron, uneven bonds, angles 77 to 103°]", "V2": "3 O (1 at 1.64, 1 at 1.94 and 1 at 1.97 Å) and 3 F (1 at 1.87, 1 at 1.93 and 1 at 2.09 Å) [VO₃F₃ octahedron, uneven bonds, angles 83 to 99°]", "V3": "4 O at 1.60 to 1.95 Å and 2 F at 2.00 and 2.16 Å [VO₄F₂ octahedron, uneven bonds, angles 78 to 103°]", "V4": "4 O (3 at 1.62 to 1.85 and 1 at 2.21 Å) and 2 F at 1.89 and 2.11 Å [VO₄F₂ octahedron, uneven bonds, angles 75 to 105°]", "O1, O3, O6 and O7": "2 V (1 at 1.62 to 1.65 and 1 at 1.94 to 2.15 Å) (146 to 157° apart)", "O2": "2 V at 1.67 and 1.88 Å (173° apart)", "O4": "2 V at 1.60 and 2.21 Å (156° apart)", "O5": "2 V at 1.70 and 1.85 Å (174° apart)", "F1 and F4": "2 V at 1.87 to 2.09 Å (150 to 171° apart)", "F2, F3 and F5": "2 V (1 at 1.86 to 1.89 and 1 at 2.11 to 2.16 Å) (138 to 160° apart)"}, "shortest_distances_of_other_pairs_Å": {"V–V": 3.46}, "lowest_mixture_of_other_formulas": [{"formula": "V2O3F4", "space_group": "C2/c", "share_of_atoms": 0.422, "formation_energy_eV_per_atom": -2.61, "structure_is_from": "our own calculations"}, {"formula": "V2O5", "space_group": "P4/n", "share_of_atoms": 0.328, "formation_energy_eV_per_atom": -2.296, "structure_is_from": "our own calculations"}, {"formula": "VOF2", "space_group": "Cc", "share_of_atoms": 0.25, "formation_energy_eV_per_atom": -2.88, "structure_is_from": "our own calculations"}], "energy_above_that_mixture_meV_per_atom": 11, "lower_form_from_a_second_start": {"space_group": "P1", "cell": {"a": 5.281, "b": 5.201, "c": 8.872, "alpha": 106.86, "beta": 89.23, "gamma": 122.02}, "sites": [["V", "1a", 0, 0, 0], ["V", "1a", 0.2045, 0.4983, 0.7589], ["V", "1a", 0.4824, 0.9933, 0.5002], ["V", "1a", 0.7875, 0.5199, 0.2832], ["O", "1a", 0.0434, 0.7024, 0.9176], ["O", "1a", 0.0675, 0.7781, 0.4479], ["O", "1a", 0.0809, 0.1855, 0.8679], ["O", "1a", 0.5267, 0.7072, 0.412], ["O", "1a", 0.5719, 0.1979, 0.3671], ["O", "1a", 0.9034, 0.2875, 0.6207], ["O", "1a", 0.9365, 0.3654, 0.1608], ["F", "1a", 0.414, 0.8852, 0.7019], ["F", "1a", 0.3853, 0.2792, 0.1276], ["F", "1a", 0.4593, 0.3798, 0.6576], ["F", "1a", 0.5808, 0.7802, 0.9481], ["F", "1a", 0.8792, 0.8504, 0.1984]]}}, "notes_on_the_results": {"notes": ["Through their 3 O and 3 F, V1 and V2 each share corners with 6 V (V–O/F–V 138 to 171°). Through their 4 O and 2 F, V3 and V4 each share corners with 6 V (V–O/F–V 138 to 174°).", "Started from a learned potential's guess instead, DFT relaxes the crystal into another form, with space group P1 and 12.17 Å³ per atom, which is 5 meV per atom lower. That form is antiferromagnetic, with moments of up to 0.69 μB within atomic spheres.", "Neighbours in that form: V1 has 3 O (2 at 1.64 and 1 at 2.20 Å, the nearest two 104° apart) and 3 F (1 at 1.86, 1 at 1.87 and 1 at 2.09 Å) [VO₃F₃ octahedron, uneven bonds, angles 76 to 104°]. V2 has 3 O (1 at 1.63, 1 at 1.94 and 1 at 1.97 Å) and 3 F (1 at 1.88, 1 at 1.93 and 1 at 2.12 Å) [VO₃F₃ octahedron, uneven bonds, angles 81 to 101°]. V3 has 4 O at 1.60 to 1.98 Å and 2 F at 2.00 and 2.15 Å [VO₄F₂ octahedron, uneven bonds, angles 77 to 102°]. V4 has 4 O (3 at 1.61 to 1.83 and 1 at 2.21 Å) and 2 F at 1.90 and 2.06 Å [VO₄F₂ octahedron, uneven bonds, angles 76 to 104°]. O1, O3 and O6 have 2 V (1 at 1.63 to 1.64 and 1 at 1.94 to 1.98 Å) (151 to 165° apart). O2 and O5 have 2 V at 1.71 to 1.84 Å (139 to 159° apart). O4 and O7 have 2 V (1 at 1.60 to 1.61 and 1 at 2.20 to 2.21 Å) (152 to 160° apart). F1 and F5 have 2 V at 1.90 to 2.09 Å (137 to 144° apart). F2 has 2 V at 1.87 and 2.06 Å (170° apart). F3 and F4 have 2 V (1 at 1.86 to 1.88 and 1 at 2.12 to 2.15 Å) (145 to 146° apart). The shortest V–V distance is 3.33 Å.", "The other values and the later notes are of the crystal, and not of that form.", "The V₂O₅ in the mixture lies 11 meV per atom below a measured form, which is in space group Pmmn (COD 2020756).", "Another structure of this formula, one from the Materials Project in space group P1 too, lies 4 meV per atom above the crystal, which counts as a tie, and has nearly the same volume.", "Occupations of the d shells' natural orbitals, out of 1 for each spin, with U = 1 eV on V: V1, majority 0.37, 0.36, 0.30, 0.28, 0.26 and minority 0.38, 0.33, 0.29, 0.28, 0.25; V2, majority 0.95, 0.34, 0.28, 0.26, 0.24 and minority 0.30, 0.23, 0.21, 0.20, 0.10; V3, 0.37, 0.34, 0.31, 0.30, 0.25 in both spins; V4, 0.37, 0.34, 0.31, 0.30, 0.26 in both spins.", "The electrons with a U may settle in several states, and this is the lowest that a search found in this cell."]}, "run_times": {"relaxation_and_ground_state": ["The learned potential PET-OMat, first guess at the structure, which DFT may not use (16 atoms): 14 s on 4 vCPUs (AMD EPYC).", "r²SCAN+U single point, 43 runs: from 8 s (32 atoms, 16 k-points, spin-polarised, light settings) to 49 s (32 atoms, 60 k-points, spin-polarised, light settings) on 16 vCPUs (AMD EPYC), summing to 20 min.", "r²SCAN+U search for the lowest filling of the orbitals, 4 runs (spin-polarised, light settings): from 26 s to 56 s (both of those: 16 atoms, 18 k-points) on 4 vCPUs (AMD EPYC), summing to 2.6 min.", "r²SCAN+U relaxation, 7 runs (16 atoms): from 26 s (108 k-points, 8 steps) to 1.9 min (108 k-points, spin-polarised, 10 steps) on 16 vCPUs (AMD EPYC), summing to 5.7 min.", "r²SCAN+U single point with band energies, 2 runs (32 atoms, 96 k-points, spin-polarised): 53 s (bands at 45 k-points) and 1.8 min (bands at 148 k-points) on 16 vCPUs (AMD EPYC).", "Together these used 7.7 vCPU-hours."]}}